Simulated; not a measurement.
{"formula": "C16H28N2O10PtS4", "space_group": "P-1", "property": "effective masses", "method": {"name": "r²SCAN+rVV10 without spin–orbit coupling or phonons, as the bare bands' conductivity masses, averaged over each edge's carriers at 300 K", "program": "The DFT code and BoltzTraP2 26.3.1"}, "notes": ["A carrier's mass is the harmonic mean over directions.", "The distance to the next band is the least at one k-point, among the states within 0.1 eV of the edge.", "Spin–orbit coupling on its heavy atoms can change the masses markedly.", "Values are capped at 50 mₑ. A heavier mass is only rough, and the interpolation's noise can make it far too light.", "Coordinates of k are in the reciprocal axes of the conventional cell.", "The remaining notes are on the crystal's structure and ground state.", "With spin–orbit coupling a gap in r²SCAN+rVV10 is usually too narrow, so it needn't be nearer the real one than the gap without."], "caution": "Some of these results are doubtful; see the notes after them.", "structure": {"cell": {"a": 6.114, "b": 8.314, "c": 12.527, "alpha": 103.74, "beta": 95.8, "gamma": 108.72}, "sites": [["N", "2i", 0.2689, 0.367, 0.817], ["H", "2i", -0.0125, 0.3425, 0.3591], ["H", "2i", -0.018, 0.0557, 0.6707], ["H", "2i", 0.0051, 0.44, 0.7461], ["H", "2i", 0.0894, 0.7202, 0.1804], ["H", "2i", 0.0951, 0.1354, 0.4961], ["H", "2i", 0.11, 0.3534, 0.5566], ["H", "2i", 0.218, 0.8638, 0.388], ["H", "2i", 0.2178, 0.8278, 0.7215], ["H", "2i", 0.2934, 0.2597, 0.8377], ["H", "2i", 0.309, 0.4664, 0.8924], ["H", "2i", 0.3491, 0.7411, 0.5783], ["H", "2i", 0.3837, 0.5416, 0.2064], ["H", "2i", 0.4049, 0.1657, 0.6496], ["H", "2i", 0.428, 0.5497, 0.7328], ["Pt", "1a", 0, 0, 0], ["C", "2i", 0.0348, 0.8259, 0.3478], ["C", "2i", 0.021, 0.3196, 0.7607], ["C", "2i", 0.1316, 0.2368, 0.5755], ["C", "2i", 0.3127, 0.7604, 0.0262], ["C", "2i", 0.3865, 0.2861, 0.6347], ["C", "2i", 0.4339, 0.9304, 0.1234], ["C", "2i", 0.4394, 0.6551, 0.4382], ["C", "2i", 0.4416, 0.428, 0.7458], ["O", "2i", 0.1821, 0.7155, 0.6643], ["O", "2i", 0.2832, 0.5091, 0.4116], ["O", "2i", 0.4023, 0.6456, 0.0149], ["O", "2i", 0.3851, 0.0578, 0.8159], ["O", "2i", 0.4724, 0.7795, 0.5317], ["S", "2i", 0.0548, 0.7345, 0.9436], ["S", "2i", 0.3103, 0.0901, 0.1463]], "relaxed_in": "r²SCAN+rVV10", "starting_structure": "a measured one from the Crystallography Open Database"}, "values": {"electron_mass_mₑ": 1.6, "electron_masses_by_direction_mₑ": {"at 9° from a": 0.7, "at 19° from the normal to the ac plane": 2.4, "normal to the ab plane": "over 50"}, "electron_density_of_states_mass_mₑ": 2.7, "effective_density_of_conduction_states_at_300_K_per_cm3": 1.1e+20, "conduction_bottom_at": "zone-boundary point k = (0.5, −0.5, 0.5)", "distance_to_the_next_conduction_band_eV": 0.83, "hole_mass_mₑ": 9.7, "hole_masses_by_direction_mₑ": {"along a": 3.3, "at 17° from the normal to the ac plane": "over 50", "normal to the ab plane": "over 50"}, "hole_density_of_states_mass_mₑ": 9.5, "effective_density_of_valence_states_at_300_K_per_cm3": 7.4e+20, "valence_top_at": "zone-boundary point k = (0, 0, 0.5)", "distance_to_the_next_valence_band_eV": 0.17}, "ground_state": {"method": "r²SCAN+rVV10", "program": "dft", "energy_above_hull_meV_per_atom": 131, "magnetic_order": "none"}, "notes_on_the_results": {"notes": ["Electrons, whose edge lies at the zone-boundary point k = (0.5, −0.5, 0.5): 0.70 mₑ at 9° from a, 2.38 at 19° from the normal to the ac plane and 13000 normal to the ab plane, with a harmonic mean of 1.63. Their density-of-states mass, with all bands and valleys, is 2.68 mₑ. At the edge's own wavevector, the next band lies 1.09 eV higher. Among the states within 0.1 eV of the edge, that vertical distance falls to about 0.83 eV.", "Holes, whose edge lies at the zone-boundary point k = (0, 0, 0.5): 3.34 mₑ along a, 97 at 17° from the normal to the ac plane and 4200 normal to the ab plane, with a harmonic mean of 9.69. Their density-of-states mass, with all bands and valleys, is 9.55 mₑ. At the edge's own wavevector, the next band lies 0.37 eV lower. Among the states within 0.1 eV of the edge, that vertical distance falls to about 0.17 eV.", "HSE06 puts the conduction bottom at zone-boundary point k = (0.5, −0.5, 0), so the electrons' masses may differ from these.", "The remaining notes are on the crystal's structure and ground state.", "Its volume ends 5% smaller than in the measured structure from which it began. The calculation leaves out thermal and zero-point expansion.", "In our tests on crystals of molecules, so narrow a gap in r²SCAN+rVV10 was typically 25 to 40% narrower than HSE06's."], "on_the_method": {"known_error": "We have no test on crystals of molecules or on bands as narrow as its holes', whose masses depend strongly on the functional, and whose real carriers often hop as small polarons."}}, "run_times": {"this_property": ["r²SCAN+rVV10 single point with band energies, 6 runs (61 atoms, 24 k-points): from 13 s (bands at 1 k-point) to 60 s (bands at 296 k-points) on 16 vCPUs (Intel Xeon), summing to 4.1 min.", "BoltzTraP2, band interpolation and Boltzmann transport (61 atoms, 3 bands, 570 irreducible k-points): 6 s on 4 vCPUs (AMD EPYC).", "Together these used 66 vCPU-minutes."]}}